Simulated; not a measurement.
{"formula": "SrThI6", "space_group": "C2/c", "property": "electric field gradients and quadrupole couplings", "method": {"name": "r²SCAN+rVV10", "program": "dft", "known_error": "In our tests on 74 crystals, 83 quadrupole couplings of various elements lay typically 10% from the measured ones, and within 25% four times in five, though small ones can be far off."}, "notes": ["The gradients are for atoms at rest. Vzz is the tensor's principal value of largest size. A coupling is the size of eQVzz/h, for the isotope's tabulated quadrupole moment Q (Stone, IAEA, INDC(NDS)-0833, 2021). A site's number counts its element's sites in the structure's order.", "Spin–orbit coupling is left out, which can move the gradients at and beside Th and I. In our tests it moved some heavy elements' by next to nothing, and Bi's in Bi₂Se₃ by over half.", "We haven't compared a gradient at Th with measurement, so the known error doesn't cover it.", "The remaining notes are on the crystal's structure and ground state.", "The gap of a halide in r²SCAN+rVV10 is typically 25 to 35% too narrow, by our tests.", "With spin–orbit coupling a gap in r²SCAN+rVV10 is usually too narrow, so it needn't be nearer the real one than the gap without."], "structure": {"cell": {"a": 7.92, "b": 13.636, "c": 14.251, "beta": 100.74}, "sites": [["Sr", "4e", 0, 0.0825, 0.25], ["Th", "4e", 0, 0.4164, 0.25], ["I", "8f", 0.1181, 0.259, 0.1212], ["I", "8f", 0.1127, 0.4221, 0.6243], ["I", "8f", 0.1407, 0.086, 0.6213]], "relaxed_in": "r²SCAN+rVV10", "starting_structure": "a guess, made by putting other elements into another crystal's structure, and relaxing or resizing it with learned potentials"}, "values": {"sites": {"Sr": {"Vzz_1e21_V_per_m2": 1.12, "asymmetry": 0.45, "isotope": "87Sr", "quadrupole_coupling_size_MHz": 8.25, "highest_NQR_line_MHz": 1.35}, "Th": {"Vzz_1e21_V_per_m2": 1.28, "asymmetry": 0.49, "isotope": "229Th", "quadrupole_coupling_size_MHz": 96.6, "highest_NQR_line_MHz": 27.8}, "I1": {"Vzz_1e21_V_per_m2": -11.8, "asymmetry": 0.54, "Vzz_axis": "at 90° to its shortest bond (to Th)", "isotope": "127I", "quadrupole_coupling_size_MHz": 196, "highest_NQR_line_MHz": 55.9}, "I2": {"Vzz_1e21_V_per_m2": -11.9, "asymmetry": 0.55, "Vzz_axis": "at 89° to its shortest bond (to Th)", "isotope": "127I", "quadrupole_coupling_size_MHz": 198, "highest_NQR_line_MHz": 56.6}, "I3": {"Vzz_1e21_V_per_m2": -11.6, "asymmetry": 0.64, "Vzz_axis": "at 90° to its shortest bond (to Th)", "isotope": "127I", "quadrupole_coupling_size_MHz": 193, "highest_NQR_line_MHz": 54.4}}}, "ground_state": {"method": "r²SCAN+rVV10", "program": "dft", "energy_above_hull_meV_per_atom": 21, "magnetic_order": "none"}, "notes_on_the_results": {"notes": ["By Löwdin's projections, I1's p orbital along the axis of Vzz holds 1.82 electrons, and the two across it 1.72 each on average; I2's p orbital along the axis of Vzz holds 1.82 electrons, and the two across it 1.72 each on average; I3's p orbital along the axis of Vzz holds 1.82 electrons, and the two across it 1.73 each on average. These counts move charge from anions to cations, so they compare only between sites with like neighbours, and to about 0.03 electron. In our tests an imbalance of under 0.2 electron followed the gradient poorly."]}, "run_times": {"this_property": ["r²SCAN+rVV10 single point with electric field gradients (16 atoms, 60 k-points): 38 s on 16 vCPUs (Intel Xeon).", "r²SCAN+rVV10 single point (16 atoms, 60 k-points): 29 s on 16 vCPUs (Intel Xeon).", "Together these used 18 vCPU-minutes."]}}